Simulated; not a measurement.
{"formula": "PbGd2I2", "space_group": "P-3m1", "property": "effective masses", "method": {"name": "r²SCAN+rVV10 without spin–orbit coupling or phonons, as the bare bands' conductivity masses, averaged over each edge's carriers at 300 K", "program": "The DFT code and BoltzTraP2 26.3.1", "known_error": "We have no test on magnets, whose masses depend strongly on the functional."}, "notes": ["A carrier's mass is the harmonic mean over directions.", "The distance to the next band is the least at one k-point, among the states within 0.1 eV of the edge.", "Spin–orbit coupling splits a degenerate valence top, and can make the holes' density-of-states mass lighter.", "The moments are held in their order, which a real crystal may have lost at 300 K. Another order, even of nearly the same energy, can halve or double a heavy mass.", "The remaining notes are on the crystal's structure and ground state.", "Without spin–orbit coupling, the gap in r²SCAN+rVV10 of a compound of Pb, Bi or Po can be far wider than the real one, as it is in PbTe and Bi₂Te₃.", "With spin–orbit coupling a gap in r²SCAN+rVV10 is usually too narrow, so it needn't be nearer the real one than the gap without.", "r²SCAN+rVV10 can choose the wrong magnetic order, or give one to a crystal that really has none."], "caution": "Some of these results are doubtful; see the notes after them.", "values": {"electron_mass_mₑ": 0.35, "electron_masses_by_direction_mₑ": {"in the ab plane": 0.27, "along c": 1.0}, "electron_density_of_states_mass_mₑ": 1.1, "effective_density_of_conduction_states_at_300_K_per_cm3": 3.1e+19, "conduction_bottom_at": "M", "distance_to_the_next_conduction_band_of_its_spin_eV": 0.85, "hole_mass_mₑ": 0.93, "hole_masses_by_direction_mₑ": {"in the ab plane": 0.64, "along c": 13}, "hole_density_of_states_mass_mₑ": 2.0, "effective_density_of_valence_states_at_300_K_per_cm3": 7.1e+19, "valence_top_at": "Γ", "distance_to_the_next_valence_band_of_its_spin_eV": 0.0}, "structure": {"cell": {"a": 4.425, "c": 10.723}, "sites": [["Pb", "1a", 0, 0, 0], ["Gd", "2d", "1/3", "2/3", 0.1612], ["I", "2d", "1/3", "2/3", 0.6595]], "relaxed_in": "r²SCAN+rVV10", "starting_structure": "a calculated one from the Alexandria database"}, "ground_state": {"method": "r²SCAN+rVV10", "program": "dft", "energy_above_hull_meV_per_atom": 0, "magnetic_order": "antiferromagnetic"}, "notes_on_the_results": {"notes": ["Spin–orbit coupling, which is left out, takes much of r²SCAN+rVV10's gap, so the real masses may be far from these, and even several times lighter.", "Two bands of one spin meet at the valence top, to within 5 meV."]}, "run_times": {"this_property": ["r²SCAN+rVV10 single point with band energies, 6 runs (5 atoms, 243 k-points, spin-polarised): from 10 s (bands at 50 k-points) to 43 s (bands at 248 k-points) on 16 vCPUs, summing to 2.3 min.", "BoltzTraP2, band interpolation and Boltzmann transport (5 atoms, 6 bands, 676 irreducible k-points): 37 s on 4 vCPUs (Intel Xeon).", "Together these used 40 vCPU-minutes."]}}